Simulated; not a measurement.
{"formula": "Sr3Ga10TiO20", "space_group": "C2/m", "property": "Bader charges", "method": {"name": "r²SCAN, with Bader's analysis of the density", "program": "our DFT code", "known_error": "In our tests on over 100 crystals, our DFT code's and VASP's mean charges of an element differed by 0.01 e in the median, and by about 0.3 e at most, in perchlorates, where our DFT code's match a calculation with all the electrons."}, "notes": ["Sites are numbered by element in the order of the structure's list, and are given only where an element's atoms differ by 0.05 e or more.", "A Bader charge is not an oxidation state: in a salt it's usually smaller, and in an alloy it also counts how the atoms share the space.", "Our own script averages the atoms' charges, and gives any maximum of the density on a bond between two like atoms of a non-metal or metalloid to those atoms.", "The remaining notes are on the crystal's structure and ground state.", "In a wide-gap oxide of Ti, V, Nb, Ta, Mo or W, the gap in r²SCAN is typically 0 to 15% below the measured edge of absorption, by our tests."], "values": {"mean_charges_e": {"Sr": 1.68, "Ga": 1.95, "Ti": 2.37, "O": -1.35}, "charges_of_unlike_sites_e": {"Ga1": 2.03, "Ga2": 1.93, "Ga3": 1.92, "O1": -1.36, "O2": -1.32, "O3": -1.33, "O4": -1.34, "O5": -1.37, "O6": -1.36}, "mean_basin_volumes_Å3": {"Sr": 18.1, "Ga": 8.4, "Ti": 6.8, "O": 14.6}}, "structure": {"cell": {"a": 15.501, "b": 11.679, "c": 5.099, "beta": 108.52}, "sites": [["Sr", "2a", 0, 0, 0], ["Sr", "4i", 0.2774, 0, 0.2846], ["Ga", "4h", 0, 0.3653, 0.5], ["Ga", "8j", 0.1399, 0.2829, 0.1663], ["Ga", "8j", 0.1424, 0.1355, 0.6523], ["Ti", "2b", 0, 0.5, 0], ["O", "4i", 0.0936, 0, 0.4957], ["O", "4i", 0.4338, 0, 0.6112], ["O", "8j", 0.0751, 0.3818, 0.8924], ["O", "8j", 0.0798, 0.2521, 0.4225], ["O", "8j", 0.1423, 0.1397, 0.0131], ["O", "8j", 0.2407, 0.3636, 0.3529]], "relaxed_in": "r²SCAN", "starting_structure": "a calculated one from the Materials Project"}, "ground_state": {"method": "r²SCAN", "program": "our DFT code", "energy_above_hull_meV_per_atom": 15, "magnetic_order": "none"}, "run_times": {"this_property": ["Our DFT code, r²SCAN single point with Bader charges (34 atoms, 96 k-points): 23 s on 16 vCPUs (AMD EPYC)."]}}